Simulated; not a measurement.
{"formula": "LaRh4O8", "space_group": "R-3m", "property": "magnetic ground state among collinear orders", "method": {"name": "r²SCAN", "program": "dft", "known_error": "On oxides and halides that come out as metals without a U in our tests, it told rightly whether a magnet has a net moment or is an antiferromagnet in 25 of 44, and gave moments to 32 of 38 that have no magnetic order. Its competing phases and elements may have used any of our builds. Put on one zero, their energies agreed within 0.13 meV per atom in nine of ten, but about one magnetic run in fifty ended in another state."}, "notes": ["The moments are spins alone, and a site's is that within a sphere whose radius is about 0.4 of its atom's shortest bond.", "A label such as Rh1 counts that element's sites, in the structure's order.", "Without a U, r²SCAN can turn an insulating oxide or halide with moments into a metal.", "r²SCAN can give a metal moments that are too large, or that the real one lacks, and can choose the wrong order."], "caution": "Some of these results are doubtful; see the notes after them.", "structure": {"cell": {"a": 6.156, "c": 16.311}, "sites": [["La", "3a", 0, 0, 0], ["Rh", "3b", 0, 0, 0.5], ["Rh", "9d", 0.5, 0, 0.5], ["O", "6c", 0, 0, 0.2228], ["O", "18h", 0.1664, 0.8336, 0.5626]], "relaxed_in": "r²SCAN", "starting_structure": "a calculated one from the Alexandria database"}, "values": {"magnetic_order": "ferromagnetic", "kind_of_order_is_decided_in_this_method": false, "net_moment_μB_per_formula_unit": 1.0, "magnetisation_T": 0.065, "site_moments_μB": {"Rh1": 0.09, "Rh2": 0.14, "O1": 0.13}, "spin_polarisation_at_fermi_level_percent": -77, "whole_band_gap_of_the_insulating_spin_eV": 1.9, "list_of_orders": [{"order": "parallel spins", "energy_meV_per_magnetic_atom": 0}, {"order": "no moments", "energy_meV_per_magnetic_atom": 13.9}]}, "ground_state": {"method": "r²SCAN", "program": "dft", "energy_above_hull_meV_per_atom": 60}, "notes_on_the_results": {"notes": ["By their coarse meshes of k-points, the list's energies can be several meV off.", "The polarisation is averaged over about 0.1 eV, and is negative since it favours the minority spin.", "The magnetic order is undecided, since a rougher run with opposed spins, which are slight within the atomic spheres, ended near or below parallel spins and wasn't followed up. The values are for the lowest of the other states.", "No state is clearly lower than this one, of those found from seven collinear starts. The list's distances and energies, per Rh, are from rougher runs with fewer k-points, on the structure relaxed from parallel spins. With the two compared states relaxed and with the full k-points, the best other state lies 13.4 meV per Rh higher. One rougher run, whose opposed spins are slight within the atomic spheres, ended level with parallel spins, and isn't counted among the other states. So parallel spins may lead by less or not at all.", "The ground state's Fermi level lies about 0.3 eV below a gap of about 1.5 eV, with 1 hole between them for every 13 atoms. It is a half-metal, with its gap in the majority spin. The polarisation's average reaches an edge of that gap, so the polarisation isn't a half-metal's 100% in the other spin, and the crystal may only be near one."]}}